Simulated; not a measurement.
{"series": "Crystals of Nb with 4 ligands bound by 1 N", "what_changes": "the ligands, or the crystal's form", "about": "These values are gathered from the members' own records, and the series may have further members that aren't given here. A pair of members is compared in the methods that have both. The methods disagree on it if two put it in opposite orders, each by more than any stated margin, and it's otherwise too close to tell if one is within that margin. Signs are counted likewise. A percentage is null where the mean size is within the margin. Agreement between methods doesn't show that they're right.", "quantities": [{"quantity": "the static energy of sublimation, in kJ/mol", "methods_and_checks": ["Plane-wave PAW DFT in VASP 6.6.1, at 520 eV, without spin–orbit coupling. rev-vdW-DF2 relaxed the crystal, with its cell and in its starting symmetry unless a mode at Γ proved clearly unstable, and the free molecule. r²SCAN-D4, r²SCAN+rVV10 and, in all but the dearest crystals, PBE0-D4 are single points on those structures. The compound is taken to stay this crystal and to evaporate whole: melting, other crystal forms, the loss of a ligand and decomposition weren't calculated, so a value doesn't show that it can be sublimed. In a check against measurements, rev-vdW-DF2 met our marks for enthalpies and temperatures, but missed our mark for changes between like compounds. They're mostly halides, carbonyls, cyclopentadienyls and β-diketonates, with no amide or alkoxide. Some vibrations, single points and gases' shapes were redone after its first scores. On 69 measured crystals the enthalpy's mean error was 13% in rev-vdW-DF2, 13% in r²SCAN-D4, 19% in r²SCAN+rVV10 and 11% in PBE0-D4, with biases of +8%, +3%, +17% and +3%. Part of that is the measurements', as two of one compound differ by 13% on average, in the 39 that have several. In rev-vdW-DF2 the change between 92 like pairs was off by 14 kJ/mol (81% of its mean size), with the right sign in 40 of the 53 changes of 10 kJ/mol or more. On 29, the kelvins at which a measured pressure is reached were off by 8%, 12%, 8% and 12%, in that order of methods, and the pressures by a mean 1.0, 1.6, 1.0 and 1.7 powers of ten. For the 16 metal-organics, hypothetical packings included, log10 of the calculated pressure over the measured one averaged +1.2, +1.9, +0.1 and +2.4, and 9 M(acac)3's entropies of sublimation were 12 to 20% too high, which r²SCAN+rVV10's high enthalpies offset. Hypothetical packings were off by 24% in 25 enthalpies and 15% in 6 temperatures, in rev-vdW-DF2. The worst temperature, ZrBr4's, was off by -44%."], "members": [{"member": "Nb(NtBu)(NMe2)3 (NtBu is CC(C)(C)[N-2]; NMe2 is C[N-]C) in R-3, COD 7003791", "rev-vdW-DF2": 101.1, "r²SCAN-D4": 91.9, "r²SCAN+rVV10": 105.6, "PBE0-D4": 85.4}, {"member": "Nb(C9H18N)4 (C9H18N is CC(C)(C)C(=[N-])C(C)(C)C) in Pnna, COD 4346716", "rev-vdW-DF2": 176.4, "r²SCAN-D4": 149.3, "r²SCAN+rVV10": 179.1, "PBE0-D4": 139.9}], "agreement": {"margin": 2.0, "all methods": {"on_each_member's_sign": {"agree": 2, "disagree": 0}, "on_each_pair's_order": {"agree": 1, "disagree": 0}}, "r²SCAN-D4 against rev-vdW-DF2": {"on_each_member's_sign": {"agree": 2, "disagree": 0}, "on_each_pair's_order": {"agree": 1, "disagree": 0}, "mean_difference": -18.1, "mean_absolute_difference_as_percent_of_the_mean_size": 13.1, "mean_absolute_difference_in_changes_between_members_as_percent_of_their_mean_size": 23.8}, "r²SCAN+rVV10 against rev-vdW-DF2": {"on_each_member's_sign": {"agree": 2, "disagree": 0}, "on_each_pair's_order": {"agree": 1, "disagree": 0}, "mean_difference": 3.6, "mean_absolute_difference_as_percent_of_the_mean_size": 2.6, "mean_absolute_difference_in_changes_between_members_as_percent_of_their_mean_size": 2.4}, "PBE0-D4 against rev-vdW-DF2": {"on_each_member's_sign": {"agree": 2, "disagree": 0}, "on_each_pair's_order": {"agree": 1, "disagree": 0}, "mean_difference": -26.1, "mean_absolute_difference_as_percent_of_the_mean_size": 18.8, "mean_absolute_difference_in_changes_between_members_as_percent_of_their_mean_size": 27.6}}}]}